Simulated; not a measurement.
{"formula": "AgCuHgF6", "space_group": "P4_2nm", "property": "band gap", "method": {"name": "HSE06, without phonons or spin–orbit coupling, but for the values that name the coupling", "program": "dft", "known_error": "In our tests on 44 magnetic insulators of 3d metals, HSE06 missed the measured gap, mostly an edge of absorption, by 0.7 eV on average, and was usually too wide."}, "notes": ["The least direct gap is taken within one spin.", "HSE06's band edges were sought on its k-mesh, at points where the ground state's bands lie at or near their edges, and where its own levels pointed to a narrower gap. So a place that symmetry doesn't fix is usually taken from those bands, and is only rough.", "HSE06 can hold up moments and open a false gap in a compound of more than divalent copper that is really a metal.", "That is with the moments along c, and is only an estimate, since a magnet's band edges may be other states in the two methods.", "Coordinates of k are in the reciprocal axes of the conventional cell.", "The remaining notes are on the crystal's structure and ground state.", "r²SCAN can choose the wrong magnetic order, or give one to a crystal that really has none."], "structure": {"cell": {"a": 4.99, "c": 10.2}, "sites": [["Ag", "2a", 0, 0, 0], ["Cu", "2a", 0, 0, 0.3372], ["Hg", "2a", 0, 0, 0.6717], ["F", "4c", 0.184, 0.184, 0.1943], ["F", "4c", 0.1834, 0.1834, 0.4783], ["F", "4c", 0.23, 0.23, 0.836]], "relaxed_in": "r²SCAN", "starting_structure": "a calculated one from the Alexandria database"}, "values": {"band_gap_eV": 0.77, "gap_type": "indirect, but nearly direct", "valence_top_at": "near k = (0.33, 0.33, 0)", "conduction_bottom_at": "A", "least_direct_gap_eV": 0.79, "least_direct_gap_at": "near k = (0.33, 0.33, 0)", "band_gap_with_spin_orbit_eV": 0.76}, "ground_state": {"method": "r²SCAN", "program": "dft", "energy_above_hull_meV_per_atom": 32, "band_gap_eV": 0.31, "band_gap_with_spin_orbit_eV": 0.29, "magnetic_order": "ferromagnetic"}, "notes_on_the_results": {"notes": ["Both edges belong to the minority spin.", "The gap with spin–orbit coupling is HSE06's, less the 0.01 eV that the coupling takes from the gap in r²SCAN on this structure.", "The coupling changes the ground state's gap by at most a third, and on average narrows its direct gaps by under a third of the least one, so the bands are taken not to be inverted by it."]}, "run_times": {"this_property": ["HSE06 single point with band energies, 2 runs (18 atoms, 36 k-points, bands at 6 k-points, spin-polarised): 83 s to 2.9 min each on 16 vCPUs (Intel Xeon).", "PBEsol+U single point, 6 runs (18 atoms, 8 k-points, spin-polarised): 8 to 12 s each on 4 vCPUs (Intel Xeon), summing to 60 s.", "PBEsol+U search for the lowest filling of the orbitals (18 atoms, 8 k-points, spin-polarised, light settings): 2.3 min on 4 vCPUs (Intel Xeon).", "Together these used 82 vCPU-minutes."]}}